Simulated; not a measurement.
{"formula": "Ca2Ga3Al", "space_group": "Cm", "property": "plasma frequency and Fermi velocity", "method": {"name": "r²SCAN", "program": "The DFT code and BoltzTraP2 26.3.1", "known_error": "In our tests on 28 metals, its plasma frequencies missed the measured ones by 13% in the median and were mostly too high, most of all in the magnets Fe and FeSn, at 1.7 and 2.6 times the measured."}, "notes": ["BoltzTraP2 interpolated the bands from 1214 irreducible k-points. The sums over the Fermi surface are at 300 K, without spin–orbit coupling. The plasma frequency is Drude's, unscreened. All electrons are taken to have one mean free path λ, which isn't calculated. Correlations that make electrons heavier are left out."], "values": {"plasma_frequency_eV": 3.23, "rms_fermi_velocity_1e5_m_per_s": 5.67, "resistivity_times_mean_free_path_1e-16_ohm_m2": 28.7, "lowest_plasma_frequency_eV": 2.69, "highest_plasma_frequency_eV": 3.57, "resistivity_times_mean_free_path_along_best_axis_1e-16_ohm_m2": 24.9, "resistivity_times_mean_free_path_along_worst_axis_1e-16_ohm_m2": 38.0}, "structure": {"cell": {"a": 10.563, "b": 4.519, "c": 7.383, "beta": 133.57}, "sites": [["Ca", "2a", 0, 0, 0], ["Ca", "2a", 0.0891, 0, 0.5922], ["Ga", "2a", 0.3829, 0, 0.5775], ["Ga", "2a", 0.3837, 0, 0.1968], ["Ga", "2a", 0.7051, 0, 0.0194], ["Al", "2a", 0.7067, 0, 0.3945]], "relaxed_in": "r²SCAN", "starting_structure": "a calculated one from the Alexandria database"}, "ground_state": {"method": "r²SCAN", "program": "dft", "energy_above_hull_meV_per_atom": 17, "magnetic_order": "none"}, "notes_on_the_results": {"notes": ["The plasma frequency is 3.57 eV along b, 3.37 at 7° from the normal to the bc plane and 2.69 at 7° from c, with a root mean square of 3.23. On their own k-mesh, these sums have 0.26 states per eV and atom at the Fermi level.", "The resistivity times λ is 24.9 × 10⁻¹⁶ Ω m² along b, 26.3 at 7° from the normal to the bc plane and 38.0 at 7° from c, with a harmonic mean of 28.7."]}, "run_times": {"this_property": ["r²SCAN single point with band energies (6 atoms, 360 k-points, bands at 163 k-points): 28 s on 4 vCPUs (AMD EPYC).", "r²SCAN single point with band energies, 4 runs (6 atoms, 360 k-points): from 14 s (bands at 320 k-points) to 21 s (bands at 1,214 k-points) on 16 vCPUs (AMD EPYC), summing to 71 s.", "BoltzTraP2, band interpolation and Boltzmann transport, 3 runs (6 atoms, 4 bands): from 3 s (163 irreducible k-points) to 7 s (1,214 irreducible k-points) on 4 vCPUs (AMD EPYC), summing to 14 s.", "Together these used 22 vCPU-minutes."]}}